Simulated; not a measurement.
{"formula": "Cs2SnTe4", "space_group": "Pnma", "property": "electric field gradients and quadrupole couplings", "method": {"name": "r²SCAN+rVV10", "program": "dft", "known_error": "In our tests on 74 crystals, 83 quadrupole couplings of various elements lay typically 10% from the measured ones, and within 25% four times in five, though small ones can be far off."}, "notes": ["The gradients are for atoms at rest. Vzz is the tensor's principal value of largest size. A coupling is the size of eQVzz/h, for the isotope's tabulated quadrupole moment Q (Stone, IAEA, INDC(NDS)-0833, 2021). A site's number counts its element's sites in the structure's order.", "Spin–orbit coupling is left out, which can move the gradients at and beside Sn and Te. In our tests it moved some heavy elements' by next to nothing, and Bi's in Bi₂Se₃ by over half.", "The remaining notes are on the crystal's structure and ground state.", "Without spin–orbit coupling, a narrow gap in r²SCAN+rVV10 of a compound of Sb, Te, Hg or Tl can be too wide as well as too narrow."], "caution": "Some of these results are doubtful; see the notes after them.", "structure": {"cell": {"a": 12.581, "b": 11.889, "c": 7.771}, "sites": [["Cs", "8d", 0.1434, 0.055, 0.1028], ["Sn", "4c", 0.4372, 0.25, 0.9989], ["Te", "4c", 0.2747, 0.25, 0.7596], ["Te", "4c", 0.3777, 0.25, 0.3372], ["Te", "8d", 0.0732, 0.0695, 0.5897]], "relaxed_in": "r²SCAN+rVV10", "starting_structure": "a calculated one from the Materials Project"}, "values": {"sites": {"Cs": {"Vzz_1e21_V_per_m2": -3.84, "asymmetry": 0.98, "isotope": "133Cs", "quadrupole_coupling_size_MHz": 0.319, "highest_NQR_line_MHz": 0.061}, "Sn": {"Vzz_1e21_V_per_m2": -10.9, "asymmetry": 0.73}, "Te1": {"Vzz_1e21_V_per_m2": 52.8, "asymmetry": 0.08}, "Te2": {"Vzz_1e21_V_per_m2": 70.2, "asymmetry": 0.03}, "Te3": {"Vzz_1e21_V_per_m2": -68.3, "asymmetry": 0.79}}}, "ground_state": {"method": "r²SCAN+rVV10", "program": "dft", "energy_above_hull_meV_per_atom": 0, "magnetic_order": "none"}, "notes_on_the_results": {"notes": ["Where the asymmetry is near 1, Vzz's sign and axis say little."]}, "run_times": {"this_property": ["r²SCAN+rVV10 single point with electric field gradients (28 atoms, 54 k-points): 29 s on 16 vCPUs (AMD EPYC)."]}}